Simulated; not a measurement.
{"formula": "PuRhP", "space_group": "P6_3/mmc", "property": "magnetic ground state among collinear orders", "method": {"name": "r²SCAN", "program": "dft", "known_error": "On compounds of Ce, Yb and the actinides in our tests, it told rightly whether a magnet has a net moment or is an antiferromagnet in 29 of 41, and gave moments to 30 of 43 that have no magnetic order."}, "notes": ["The moments are spins alone, and a site's is that within a sphere whose radius is about 0.4 of its atom's shortest bond.", "The values with spin–orbit coupling rest on a further run, with no atom moved and the spins started along c. All the others leave it out. A small change in an actinide's spin doesn't show that the coupling matters little.", "A partly filled 5f shell has several states in r²SCAN, and a calculation can end in one that is up to 0.1 eV per atom above the lowest, with another gap and another ranking of the magnetic orders. In our tests, r²SCAN's volumes for metals with moments on plutonium ran from 6% too small to 10% too large.", "The moments on plutonium are the spins alone, without the orbital moment, which opposes the spin and is usually as large or larger. The real moments on plutonium, and their order, may be quite different, and in many such metals they vanish. With five 5f electrons plutonium's real moment is about 1 μB at most, and with six it is zero, so a larger spin here doesn't mean a larger real moment.", "The fillings of the 5f orbitals in these states weren't compared, so some of the difference between them may not be a coupling of the spins.", "DFT can miss strong correlation in the 5f bands of plutonium, so the real states at the Fermi level may be quite different.", "r²SCAN can give a metal moments that are too large, or that the real one lacks, and can choose the wrong order."], "caution": "Some of these results are doubtful; see the notes after them.", "structure": {"cell": {"a": 4.101, "c": 7.682}, "sites": [["Pu", "2a", 0, 0, 0], ["Rh", "2c", "1/3", "2/3", 0.25], ["P", "2d", "1/3", "2/3", 0.75]], "relaxed_in": "r²SCAN", "starting_structure": "a calculated one from the Open Quantum Materials Database"}, "values": {"magnetic_order": "antiferromagnetic", "kind_of_order_is_decided_in_this_method": true, "net_moment_μB_per_formula_unit": 0.0, "site_moments_μB": {"Pu": [4.64, -4.64]}, "with_spin_orbit": {"sizes_of_spin_moments_μB": {"Pu": 4.39}}, "without_it_on_the_same_k_points": {"sizes_of_spin_moments_μB": {"Pu": 4.64}}, "list_of_orders": [{"order": "the ground state's order (spins opposed in all of the Pu–Pu pairs at 3.86 Å, 2/3 at 4.10 Å and 2/3 at 7.09 Å)", "energy_meV_per_magnetic_atom": -28}, {"order": "spins opposed in all of the Pu–Pu pairs at 3.86 Å, 2/3 at 4.10 Å and 1/3 at 7.09 Å", "energy_meV_per_magnetic_atom": -26}, {"order": "spins opposed in half of the Pu–Pu pairs at 3.86 Å, 2/3 at 4.10 Å and 2/3 at 7.09 Å", "energy_meV_per_magnetic_atom": -23}, {"order": "spins opposed in all of the Pu–Pu pairs at 3.86 Å, none at 4.10 Å and none at 7.09 Å", "energy_meV_per_magnetic_atom": -22}, {"order": "parallel spins", "energy_meV_per_magnetic_atom": 0}]}, "ground_state": {"method": "r²SCAN", "program": "dft", "energy_above_hull_meV_per_atom": 0}, "notes_on_the_results": {"notes": ["By their coarse meshes of k-points, the list's energies can be several meV off.", "Spins are opposed in all of the Pu–Pu pairs at 3.84 Å and in 2/3 at 4.10 Å. The spins form alternating (102) layers, 2.6 Å apart.", "This is the lowest state found from eight collinear starts. The list's distances and energies, per Pu, are from rougher runs with fewer k-points, on the structure relaxed from parallel spins. With the two compared states relaxed and with the full k-points, this state lies 28 meV per Pu below parallel spins. The list leaves out further states, from −13.2 up.", "Spin–orbit coupling takes the ground state's density of states at the Fermi level from 0.60 to 0.18 per eV per atom. So large a change may come from a sharp peak, and is then unreliable."]}}